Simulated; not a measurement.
{"formula": "MgCdZn2Te4", "space_group": "I-42m", "property": "point defect", "of": {"defect": "Mg vacancy"}, "method": {"name": "r²SCAN+rVV10 supercell at one k-point, searched from several starting structures in PBEsol, corrected for its size, and set against HSE06's band edges", "program": "VASP 6.6.1, with our DFT code for the band edges and the permittivity, and pydefect 0.10.1 for the correction", "known_error": "This sort of defect wasn't checked systematically, but donors' levels deeper than 0.1 eV were 0.4 eV from measured ones on average, and anion vacancies' 0.6 eV, and localised holes were up to 0.8 eV too deep; formation energies were 0.5 eV off for Schottky and Frenkel pairs, nearly all in halides, and a like calculation of neutral oxygen vacancies was 0.8 eV off."}, "notes": ["Charges from +4 to −2 were calculated, in a supercell of 48 atoms whose images lie 11.7 Å apart. There, at one mean-value k-point, away from Γ, VASP relaxed 33 defect structures with PBEsol, and then, with r²SCAN+rVV10, the best at each charge that the defect held. A relaxation stops, often at its first step in the second functional, once it is predicted to gain under 4 meV more in the first or 8 meV in the second, and that gain is counted. One that runs out of steps may have up to 50 meV left. The size correction (after Kumagai and Oba) uses a static permittivity of 9.5 to 9.6 by axis.", "The remaining notes are on the crystal's structure and ground state.", "The gap in r²SCAN+rVV10 is typically 20 to 30% too narrow, by our tests.", "With spin–orbit coupling a gap in r²SCAN+rVV10 is usually too narrow, so it needn't be nearer the real one than the gap without."], "caution": "Some of these results are doubtful; see the notes after them.", "values": {"host_band_gap_eV": 2.24, "stable_charges": [2, 0, -1, -2], "further_charges_may_be_stable": true, "transition_levels": [{"charges": "+2/0", "above_valence_band_eV": 0.07, "below_conduction_band_eV": 2.16}, {"charges": "0/-1", "above_valence_band_eV": null, "below_conduction_band_eV": null}, {"charges": "-1/-2", "above_valence_band_eV": 0.84, "below_conduction_band_eV": 1.4, "kind": "hole localised at the defect"}], "formation_energy_with_fermi_level_at_valence_band_top_eV": {"+3": 1.77, "+2": 1.75, "0": 1.9, "-1": 2.24, "-2": 3.08}, "formation_energy_with_fermi_level_in_mid_gap_eV": 0.84, "growth_for_these_energies": {"favours_the_defect": "most", "chemical_potentials_from_elements_at_0_K_eV": {"Mg": -1.97}, "in_equilibrium_with": ["the phases into which the crystal would decompose, in its place", "solid MgTe from the Materials Project", "solid MgTe₂ from the Materials Project"]}, "opposite_growth": {"chemical_potentials_from_elements_at_0_K_eV": {"Mg": -1.02}, "in_equilibrium_with": ["the phases into which the crystal would decompose, in its place", "elemental Cd", "solid CdTe from the Materials Project", "solid MgTe from the Materials Project"], "adds_to_formation_energy_eV": 0.95}, "unpaired_electrons": {"+2": 0, "0": 0, "-1": 1, "-2": 0}, "capture_of_a_carrier": {"charge_before": -1, "captures": "electron", "zero_phonon_line_eV": 1.4, "relaxation_energy_eV": 0.28, "mean_phonon_energy_meV": 15, "huang_rhys_factor": 19.5, "classical_barrier_to_nonradiative_capture_eV": 1.11, "emission_peak_if_radiative_eV": 1.12, "emission_width_at_300_K_eV": 0.29}}, "structure": {"cell": {"a": 6.249, "c": 12.684}, "sites": [["Mg", "2a", 0, 0, 0], ["Cd", "2b", 0, 0, 0.5], ["Zn", "4d", 0, 0.5, 0.25], ["Te", "8i", 0.2469, 0.2469, 0.134]], "relaxed_in": "r²SCAN+rVV10", "starting_structure": "a calculated one from the Alexandria database"}, "ground_state": {"method": "r²SCAN+rVV10", "program": "our DFT code", "energy_above_hull_meV_per_atom": 17, "magnetic_order": "none"}, "notes_on_the_results": {"notes": ["Aligned by the mean electrostatic potential, HSE06's valence-band top lies 0.25 eV below r²SCAN+rVV10's, and its conduction-band bottom 0.18 eV above r²SCAN+rVV10's, whose gap is 1.81 eV with the supercell's settings. These values leave out spin–orbit coupling, which narrows the ground state's gap by 0.27 eV. Unless it is said below, a deep level stays put while those edges move, so its depth changes by that edge's shift.", "The level (+2/0) takes more than one electron at once, and there the charge +1 lies at most 0.07 eV higher (which is what a free hole adds to the charge of 0), so the size of any negative U isn't known. The level (0/−1) isn't settled, since if the localised hole comes out too deep, it comes out too near the valence band. The crossing (0/−2) doesn't depend on that, and lies 0.59 eV above the valence-band top. At the level (−1/−2) the hole is localised on a single Te (one with 1 Cd and 2 Zn neighbours). Its energy is taken from the orbital that it empties, in the distorted cell with that orbital filled, since r²SCAN would spread it out, and moves with the valence-band top from r²SCAN to HSE06.", "At a charge of −2, its 4 nearest Te (at first 2.77 Å away) move about 0.25 Å inwards. At a charge of 0, its 4 nearest Te (at first 2.77 Å away) move by 0.2 to 0.6 Å inwards, and two Te have formed a bond of 2.89 Å. At a charge of +2, one Te atom nearby moves 3.3 Å, into the empty site, and then has 3 Te at 2.86 to 3.03 Å. At a charge of −1 the defect has the localised hole. 48% of its orbital is on one Te, with 14% on another Te nearby. The first Te's 2 bonds to Zn, of 2.61 Å, lengthen by 0.06 Å, and its bond to Cd, of 2.78 Å, lengthens by 0.09 Å. The Te moves 0.27 Å relative to those neighbours.", "These energies put the crystal 17 meV per atom above its competing phases of other formulas, which is within the functional's error, so it is taken as level with them, which narrows the chemical potentials' range or fixes them.", "At a charge of −1 the defect can capture an electron from the conduction-band bottom, which frees 1.40 eV. The atoms then move, by 5.1 amu^½ Å in mass-weighted distance, and give 0.28 eV to phonons, so the emission peaks at 1.12 eV. Of that relaxation, 0.06 eV is the correction for the cell's size, mostly for the ions' polarisation beyond it. The motion and its forces are only those within the cell. By the forces that set off that motion, the phonons' mean energy is 15 meV, and so the Huang–Rhys factor is 19. That makes the band 0.15 eV wide at half its height in the cold, and 0.29 eV at 300 K. The two states' parabolas cross 1.1 eV up, which is the classical barrier to capture without light. Any error in HSE06's gap passes into these energies. Stiff modes rule the phonons' mean energy, so the Huang–Rhys factor is a lower bound. In our tests in GaN, this method's emission peaks were 0.15 to 0.9 eV too low.", "At a charge of 0 or above, the vacancy's holes can bond the anions around it in many ways. So further starting structures brought those anions together, or moved one towards the empty site. The most promising new structures, if any, were also relaxed in r²SCAN+rVV10, and count where it finds them clearly lower. A still lower one isn't ruled out. That near the valence-band top, and at so high a charge, (+2/0) may not lie in the gap at all, given the error of the correction for the cell's size.", "These numbers aren't settled, and are only for information. Counted from the valence-band top, the runs put the level (0/−1) at 0.34 eV.", "With the Fermi level less than 0.70 eV below the conduction-band bottom its energy is below zero, so it would form until it had pushed the Fermi level back.", "At a charge of +3, where it isn't stable, the last carriers may be the band's own, which only so small a cell holds near the defect. The level (+2/0) lies inside r²SCAN's own valence band, and would leave the gap if it moved with that edge to HSE06's. The charge −1 is stable by only 0.25 eV, which is within this method's error, so it may not be stable at all. At a charge of +2 it has in effect become Te on Mg's site beside a vacancy of Te. No barrier to that change was calculated, so a plain vacancy may persist, with other levels. Only the nearest neighbours are listed, so longer bonds may be left out."]}, "run_times": {"this_property": ["Our DFT code, r²SCAN single point, 2 runs (8 atoms): 4 s (36 k-points) and 11 s (147 k-points) on 4 vCPUs.", "Our DFT code, r²SCAN single point with band energies, 2 runs (8 atoms, 36 k-points): 6 s (bands at 17 k-points) and 15 s (bands at 39 k-points) on 4 vCPUs (AMD EPYC).", "Our DFT code, HSE06 single point with band energies (8 atoms, 75 k-points, bands at 3 k-points): 95 s on 16 vCPUs (AMD EPYC).", "Our DFT code, r²SCAN single point with band energies (8 atoms, 75 k-points, bands at 4 k-points): 10 s on 4 vCPUs (AMD EPYC).", "Our DFT code, r²SCAN DFPT Γ-point phonons, permittivity and Born charges with their ground state (8 atoms, 75 k-points, 6×6×6 k-mesh for the density and further k-points of its own for the field's response): 44 s on 16 vCPUs (AMD EPYC).", "pydefect, finite-size charge corrections, 37 runs: 2 to 6 s each on 4 vCPUs (AMD EPYC), summing to 1.8 min.", "Its runs, timed or not, include those on the perfect crystal, and any on an element, but not those behind its hull of competing phases."]}}